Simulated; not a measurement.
{"formula": "Y3Mg3IrCuAl", "space_group": "P-6", "property": "Bader charges", "method": {"name": "r²SCAN, with Bader's analysis of the density", "program": "our DFT code", "known_error": "In our tests on over 100 crystals, our DFT code's and VASP's mean charges of an element differed by 0.01 e in the median, and by about 0.3 e at most, in perchlorates, where our DFT code's match a calculation with all the electrons."}, "notes": ["A Bader charge is not an oxidation state: in a salt it's usually smaller, and in an alloy it also counts how the atoms share the space.", "Our own script averages the atoms' charges, and gives any maximum of the density on a bond between two like atoms of a non-metal or metalloid to those atoms.", "Electrons between the atoms, as in an electride, count as an atom's unless the density has a maximum there.", "The values leave out spin–orbit coupling."], "structure": {"cell": {"a": 7.741, "c": 3.821}, "sites": [["Y", "3j", 0.3035, 0.064, 0], ["Mg", "3k", 0.0862, 0.6604, 0.5], ["Ir", "1b", 0, 0, 0.5], ["Cu", "1c", "1/3", "2/3", 0], ["Al", "1f", "2/3", "1/3", 0.5]], "relaxed_in": "r²SCAN", "starting_structure": "a calculated one from the Open Quantum Materials Database"}, "values": {"mean_charges_e": {"Y": 1.51, "Mg": 1.31, "Ir": -3.28, "Cu": -2.9, "Al": -2.31}, "mean_basin_volumes_Å3": {"Y": 17.5, "Mg": 8.7, "Ir": 39.8, "Cu": 39.5, "Al": 40.5}}, "ground_state": {"method": "r²SCAN", "program": "our DFT code", "energy_above_hull_meV_per_atom": 15, "magnetic_order": "none"}, "run_times": {"this_property": ["Our DFT code, r²SCAN single point with Bader charges (9 atoms, 637 k-points): 29 s on 4 vCPUs (AMD EPYC)."]}}